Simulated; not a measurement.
{"formula": "PbBiF7", "space_group": "P2_1", "property": "electric field gradients and quadrupole couplings", "method": {"name": "r²SCAN", "program": "dft", "known_error": "In our tests on 74 crystals, 83 quadrupole couplings of various elements lay typically 10% from the measured ones, and within 25% four times in five, though small ones can be far off."}, "notes": ["The gradients are for atoms at rest. Vzz is the tensor's principal value of largest size. A coupling is the size of eQVzz/h, for the isotope's tabulated quadrupole moment Q (Stone, IAEA, INDC(NDS)-0833, 2021, and for Bi arXiv:2503.19488). A site's number counts its element's sites in the structure's order. The gradients are calculated with harder PAW data than usual, which can change the gradients at elements other than Bi by about a tenth.", "Spin–orbit coupling is left out, which can move the gradients at and beside Pb and Bi. In our tests it moved some heavy elements' by next to nothing, and Bi's in Bi₂Se₃ by over half.", "The remaining notes are on the crystal's structure and ground state.", "The gap of a halide in r²SCAN is typically 25 to 35% too narrow, by our tests."], "caution": "The crystal's structure or ground state is in some doubt; see the notes after the results.", "structure": {"cell": {"a": 6.22, "b": 5.734, "c": 8.472, "beta": 101.46}, "sites": [["Pb", "2a", 0.196, 0, 0.2753], ["Bi", "2a", 0.3389, 0.9874, 0.8171], ["F", "2a", 0.01, 0.2127, 0.7351], ["F", "2a", 0.0852, 0.6985, 0.7289], ["F", "2a", 0.132, 0.9952, 0.0238], ["F", "2a", 0.2528, 0.9922, 0.5223], ["F", "2a", 0.3636, 0.3175, 0.274], ["F", "2a", 0.4836, 0.8147, 0.2852], ["F", "2a", 0.4535, 0.6761, 0.9731]], "relaxed_in": "r²SCAN", "starting_structure": "a guess, made by putting other elements into another crystal's structure, and relaxing or resizing it with learned potentials"}, "values": {"sites": {"Pb": {"Vzz_1e21_V_per_m2": 5.44, "asymmetry": 0.46}, "Bi": {"Vzz_1e21_V_per_m2": 10.5, "asymmetry": 0.69, "Vzz_axis": "towards a neighbouring F", "isotope": "209Bi", "quadrupole_coupling_size_MHz": 107, "highest_NQR_line_MHz": 17.2}, "F1": {"Vzz_1e21_V_per_m2": 16.1, "asymmetry": 0.12}, "F2": {"Vzz_1e21_V_per_m2": 15.8, "asymmetry": 0.12}, "F3": {"Vzz_1e21_V_per_m2": 14.9, "asymmetry": 0.2}, "F4": {"Vzz_1e21_V_per_m2": 17.6, "asymmetry": 0.03}, "F5": {"Vzz_1e21_V_per_m2": 14.8, "asymmetry": 0.14}, "F6": {"Vzz_1e21_V_per_m2": 15.9, "asymmetry": 0.16}, "F7": {"Vzz_1e21_V_per_m2": 11.2, "asymmetry": 0.19}}}, "ground_state": {"method": "r²SCAN", "program": "dft", "energy_above_hull_meV_per_atom": 0, "magnetic_order": "none"}, "notes_on_the_results": {"notes": ["By Löwdin's projections, Bi's p orbital along the axis of Vzz holds 0.38 electrons, and the two across it 0.40 each on average. These counts move charge from anions to cations, so they compare only between sites with like neighbours, and to about 0.03 electron. In our tests an imbalance of under 0.2 electron followed the gradient poorly.", "The remaining notes are on the crystal's structure and ground state.", "Learned potentials relaxed some other structures of this formula and put them higher, and DFT didn't calculate them, so one may still be lower."]}, "run_times": {"this_property": ["r²SCAN single point with electric field gradients (18 atoms, 150 k-points, 800 eV cutoff): 32 s on 16 vCPUs (AMD EPYC).", "r²SCAN single point (18 atoms, 150 k-points): 28 s on 16 vCPUs (Intel Xeon).", "Together these used 16 vCPU-minutes."]}}